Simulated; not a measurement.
{"formula": "VPd2Pt4", "space_group": "C2/m", "property": "magnetocrystalline anisotropy and orbital moments", "method": {"name": "r²SCAN with spin–orbit coupling, in the projected form, by second variation, summed by tetrahedra", "program": "dft", "known_error": "On 20 ferromagnetic metals in our tests, given their measured structures and orders, it had the measured easy direction for 16 and the anisotropy constant within a factor of two for 10, but another order can reverse its sign. r²SCAN has no unique form for spins that can tilt. On 60 random magnets with small cells, in the DFT code but with smearing, older PAW data and coarser k-meshes, the spin–orbit part in its multicollinear form, which we trust less, differed from the projected form's by a median of 21%, and had the other sign for 6. In the projected form, second variation came within 10% of self-consistent runs for 56 of the 58 of those that had both."}, "notes": ["With so heavy an element, second variation can be a third off a self-consistent result.", "The anisotropy is for 0 K, and includes the dipolar energy. We haven't tested the orbital moments against measurements.", "An element's sites are numbered as they come in the structure.", "The remaining notes are on the crystal's structure and ground state.", "r²SCAN can give a metal moments that are too large, or that the real one lacks, and can choose the wrong order."], "caution": "The crystal's structure or ground state is in some doubt; see the notes after the results.", "values": {"anisotropy_constant_MJ_per_m3": 1.1, "anisotropy_energy_meV_per_magnetic_atom": 0.71, "easy_axis": "[0.53 0 1]", "hard_axis": "[1 0 −0.95]", "direction_is_clear_of_the_k_point_error": true, "spin_magnetisation_T": 0.12, "orbital_moments_μB": {"spins along [0.53 0 1]": {"V": 0.048, "Pd": 0.006, "Pt1": 0.016, "Pt2": 0.056}, "spins along b": {"V": 0.037, "Pd": -0.002, "Pt1": 0.025, "Pt2": 0.044}}}, "structure": {"cell": {"a": 8.712, "b": 3.898, "c": 6.191, "beta": 98.52}, "sites": [["V", "2a", 0, 0, 0], ["Pd", "4i", 0.2862, 0, 0.8641], ["Pt", "4i", 0.1442, 0, 0.4216], ["Pt", "4i", 0.433, 0, 0.28]], "relaxed_in": "r²SCAN", "starting_structure": "a calculated one from the Alexandria database"}, "ground_state": {"method": "r²SCAN", "program": "dft", "energy_above_hull_meV_per_atom": 56, "magnetic_order": "ferromagnetic", "kind_of_order_is_decided_in_this_method": false}, "notes_on_the_results": {"notes": ["Spin–orbit coupling is added to the collinear state by second variation. In r²SCAN the spin moments within atomic spheres are V 1.37, Pd −0.06, Pt1 −0.08, Pt2 −0.12 μB.", "The easiest direction is [0.53 0 1]. Spins along b cost 0.71 meV per magnetic atom more, and along [1 0 −0.95], the hardest, 1.14. The barrier between the first two is K = 1.10 MJ/m³, to within about 0.11 from the k-points and how they are summed.", "In meV per magnetic atom, the energy along b less that along [0.53 0 1] is made of +0.84 from spin–orbit coupling in second variation with smearing, −0.12 from removing the smearing and +0.00 from the dipolar fields between the atoms (without a sample's shape). Half the change in each element's spin–orbit energy is V −0.10, Pd +0.19, Pt +0.92. That splits what two elements cause together equally between them, and would add up to the first part if second order were exact.", "Orbital moments are means over a site's atoms, projected on orthogonalised (Löwdin) atomic orbitals, in second variation, and positive where parallel to the atom's spin.", "The anisotropy field 2|K|/M would be 23.7 T and the hardness 10.10, but no field, magnetic hardness or energy product is given as a value where μ₀M is under 0.2 T.", "The dipolar part is summed over the spin density of the run without spin–orbit coupling. It leaves out each atom's field on itself, taking an atom to be all the points that lie nearest to it.", "In its projected form, r²SCAN sees the spin density only along the direction that is being tested, so a tilt of the spins away from that direction has no exchange field.", "The finest k-mesh has 10,800 points. The directions' energies are summed on it by tetrahedra, which have no smearing but converge more slowly with the k-mesh. The density, the spin and orbital moments and the elements' shares have a Gaussian smearing of 0.1 eV. The PAW data and the cutoff, of 627 eV, are the defaults of the DFT code.", "The remaining notes are on the crystal's structure and ground state.", "The magnetic order is undecided, since the lowest states are too close to rank with confidence."]}, "run_times": {"this_property": ["r²SCAN single point (7 atoms, 400 k-points, spin-polarised): 88 s on 8 vCPUs (Intel Xeon).", "NumPy and SciPy, dipolar sum over the spin density: 4 s on 8 vCPUs (Intel Xeon).", "r²SCAN single point with force-theorem magnetic anisotropy, continued from the converged state, 2 runs (7 atoms, 400 k-points, spin-polarised): 7.2 min (3,200-point k-mesh for the non-self-consistent bands) and 15 min (10,800-point k-mesh for the non-self-consistent bands) on 8 vCPUs (Intel Xeon).", "Together these used 3.2 vCPU-hours."]}}